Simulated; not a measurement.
{"material": "amorphous SiO₂/largely crystalline HfO₂ with an oxide layer of 50% Po and 50% Zr", "family": "dipole layers between amorphous silica and largely crystalline hafnia", "design": {"dopant": "Zr", "codopant": "Po", "share": 50}, "added_cations_1e14_per_cm2": {"Po": 3.63, "Zr": 3.63}, "method": "Learned potentials made this structure. NEP89 quenched the two films, and PET-MAD relaxed them, and then, with every mass set to 25 u, melted the middle of the stack at 5000 K, held it at 3200 K for 4.5 ps, cooled it to 1400 K in 9 ps and then to 100 K, and relaxed it. r²SCAN at 500 eV (PAW, Γ point, dipole correction) then relaxed it for up to 12 steps, towards 0.12 eV/Å. Atoms tagged 0 stayed where the potentials put them, and those tagged 2 moved as one body. The undoped stacks' and crystalline oxides' values were calculated beforehand in the DFT code, with the same PAW files. A threshold shift is the vacuum step of a blank, which is the same stack with a layer of HfO₂, less this stack's.", "check_against_measurements": "This method missed its check: for six elements, differences between mean shifts were 0.32 V off, where 0.25 was allowed and predicting no change gives 0.44. That supports a large change's direction, and not its size. The other quantities are unchecked. No measured shift was compared for Po. No measured shift was compared for Zr.", "limits": "There is no silicon channel, gate metal or fixed charge, and the layer was put at the interface by hand. The potentials have no explicit long-range electrostatics. PET-MAD's energies favour large dipoles more than r²SCAN's do, so it probably exaggerates differences between layers. The slab's free faces can set its gap. The melt's height is fixed by an assumed volume for each oxide, which the added thickness mostly repeats.", "note": "This is one small glass. Its step scatters from glass to glass by 0.6 to 1.2 V, depending on the layer, so only the mean of many is a prediction. A state's shares are as the DFT code divides it among the atoms, and another division would give other shares.", "zero_of_the_shifts": "The blank only adds HfO₂ to HfO₂, which should shift nothing, yet its vacuum step lies 0.26 ± 0.05 V from that of the stack with no layer, for an unknown cause. So the zero of these shifts is unsure by about that much, and those from the blank were mostly more negative than the measured ones.", "threshold_shift_of_all_cells_V": {"mean": -0.656, "standard_error": 0.065, "cells": 125, "mean_from_the_stack_with_no_layer": -0.385}, "r2SCAN": {"vacuum_step_hafnia_less_silica_eV": -1.241, "slab_gap_eV": 4.036, "highest_filled_state_shares": {"O": 0.94, "Si": 0.0, "Hf": 0.03, "Po": 0.02, "Zr": 0.01}, "lowest_empty_state_shares": {"O": 0.48, "Si": 0.02, "Hf": 0.07, "Po": 0.4, "Zr": 0.03}, "threshold_shift_V": -0.536, "largest_force_left_eV_per_angstrom": 0.107, "dopants": {"Po": {"effective_coordination_number": 4.08, "oxygen_bond_angstrom": 2.134, "share_of_its_oxygens_on_Si": 0.33, "share_of_its_oxygens_on_Hf": 0.47}, "Zr": {"effective_coordination_number": 5.5, "oxygen_bond_angstrom": 2.094, "share_of_its_oxygens_on_Si": 0.35, "share_of_its_oxygens_on_Hf": 0.7}}, "Si_O_Si_bridges": 42, "oxygens_on_one_Si": 12, "O_O_bonds": 0}, "structure_from_the_learned_potentials": {"cell_angstrom": [10.5, 10.5, 30.0], "elements": "O O Si O Si Si Si O O O O Si O O O O O O O Si O Si O Si O Si Si O O Si O Si O O O O O Si O O Si O Si Si O O Si O O O O Si Si O O O Si O Si O O O O O O O O Si O Si Si O O O O O Hf O O Hf Hf Hf O O Hf O O O O O Hf O O Hf Hf Hf Hf O O O O O Hf O Hf O O O Hf O O O O O O O Hf Hf Hf Hf Hf O Hf Hf O O O O O O Hf O O Hf O O O Hf O O Hf O O O O O O Po O O O O Po O O Zr O Po O Po Zr O Zr O O O Zr O", "tags": "101011100100100101101010100100100100001110111010000001001110011101100010112121111111211222211212121111211221211222221111112121111111211112211111111111111111111111111111", "positions_angstrom": [[3.437, 1.288, 10.206], [4.858, 1.587, 7.778], [5.051, 6.928, 9.668], [4.294, 5.002, 6.856], [0.602, 4.072, 11.602], [1.1, 9.368, 12.994], [1.261, 8.494, 16.016], [9.667, 4.363, 6.261], [8.791, 8.791, 8.404], [1.71, 5.207, 11.369], [9.619, 6.216, 7.924], [8.195, 3.984, 6.881], [4.437, 6.179, 10.948], [8.882, 0.385, 5.309], [7.023, 5.058, 6.525], [10.259, 3.675, 10.26], [2.601, 3.229, 6.045], [1.214, 2.78, 12.386], [7.752, 2.644, 10.643], [2.325, 1.642, 6.146], [1.208, 7.811, 12.388], [7.65, 1.052, 6.155], [4.27, 1.174, 12.849], [9.894, 7.629, 8.66], [6.768, 9.093, 12.517], [5.708, 5.776, 7.113], [1.197, 8.036, 6.385], [7.476, 4.92, 13.443], [0.794, 8.129, 7.982], [0.125, 5.529, 6.83], [6.075, 8.121, 10.116], [8.999, 10.402, 8.41], [2.305, 1.253, 7.749], [4.295, 9.922, 14.944], [0.942, 1.291, 5.403], [7.701, 0.554, 7.707], [5.988, 5.991, 8.701], [3.509, 1.893, 8.655], [3.894, 4.135, 13.037], [9.88, 4.595, 12.591], [4.877, 0.786, 14.352], [0.524, 9.231, 5.532], [5.99, 9.364, 11.136], [3.517, 0.415, 11.596], [8.98, 6.99, 12.527], [8.339, 3.732, 8.478], [10.146, 7.824, 11.812], [3.242, 3.494, 8.665], [4.696, 9.592, 7.221], [5.389, 7.23, 6.451], [7.774, 2.646, 6.102], [4.857, 0.524, 6.52], [4.173, 8.086, 7.129], [8.126, 5.19, 10.774], [3.883, 7.493, 8.623], [3.593, 0.827, 5.536], [8.642, 3.831, 10.026], [8.513, 8.494, 14.885], [8.503, 5.449, 12.329], [1.544, 5.079, 7.49], [6.196, 0.616, 5.622], [6.639, 0.241, 10.546], [2.045, 1.121, 15.707], [10.114, 7.535, 10.253], [0.556, 6.672, 5.764], [9.157, 0.48, 9.903], [10.001, 9.383, 12.422], [10.387, 0.167, 5.889], [2.803, 8.039, 6.268], [2.924, 4.26, 7.26], [7.999, 1.079, 10.895], [10.269, 0.291, 7.5], [5.098, 2.763, 21.171], [8.505, 1.022, 21.925], [6.116, 4.512, 22.867], [7.481, 2.939, 15.944], [1.841, 6.258, 23.844], [4.953, 6.314, 21.63], [3.68, 2.902, 18.712], [1.498, 6.598, 20.053], [6.444, 6.103, 18.275], [9.151, 0.994, 19.953], [5.234, 4.496, 17.144], [8.524, 7.942, 21.89], [9.526, 1.009, 23.622], [9.077, 0.735, 15.295], [1.511, 1.57, 18.116], [6.114, 1.011, 22.874], [8.312, 2.759, 23.968], [3.171, 8.01, 23.805], [7.004, 6.264, 22.249], [2.92, 8.139, 20.057], [3.525, 10.091, 17.781], [1.841, 9.755, 23.847], [4.039, 8.098, 21.955], [7.004, 2.76, 22.249], [1.845, 2.478, 19.945], [8.31, 6.254, 23.964], [8.235, 7.338, 17.965], [10.136, 4.598, 17.982], [8.038, 9.734, 20.173], [2.492, 6.325, 21.926], [9.528, 4.51, 23.609], [8.935, 0.977, 17.913], [7.286, 0.858, 16.626], [3.167, 1.007, 23.795], [0.09, 2.752, 22.905], [1.7, 5.051, 14.32], [7.004, 9.761, 22.252], [8.487, 4.474, 21.815], [10.032, 6.093, 20.196], [8.31, 9.755, 23.975], [0.089, 6.257, 22.908], [0.088, 9.755, 22.917], [6.114, 8.011, 22.876], [0.801, 4.505, 24.682], [4.043, 4.567, 21.861], [4.057, 0.919, 21.958], [5.854, 3.091, 19.086], [9.076, 4.386, 19.677], [0.27, 1.008, 16.543], [10.283, 2.844, 20.045], [9.526, 8.01, 23.617], [8.906, 7.891, 19.848], [3.169, 4.511, 23.793], [3.083, 0.84, 20.14], [0.542, 0.457, 20.202], [0.392, 8.359, 19.638], [7.31, 6.491, 20.178], [2.071, 10.397, 12.231], [8.694, 6.987, 16.011], [5.144, 9.756, 21.333], [0.801, 1.01, 24.691], [1.94, 9.794, 19.264], [2.438, 4.586, 20.082], [7.427, 4.322, 18.493], [8.476, 1.008, 12.417], [1.84, 2.756, 23.842], [0.8, 8.004, 24.689], [7.526, 2.514, 20.201], [3.514, 4.991, 18.178], [2.545, 3.972, 16.667], [2.698, 9.772, 22.078], [2.618, 2.704, 21.934], [5.091, 4.935, 19.574], [6.402, 9.59, 16.802], [1.004, 9.344, 14.595], [2.373, 3.13, 14.114], [4.467, 2.088, 15.281], [0.263, 7.194, 16.128], [5.751, 1.623, 17.725], [4.38, 9.581, 11.32], [8.933, 3.256, 14.598], [6.517, 0.692, 14.512], [9.404, 5.17, 15.353], [4.538, 8.739, 16.627], [0.846, 9.563, 17.205], [5.711, 4.778, 15.061], [2.736, 7.955, 16.055], [3.197, 6.049, 12.676], [8.065, 10.027, 13.711], [4.708, 7.015, 17.849], [3.473, 1.574, 17.101], [0.174, 2.976, 15.754], [6.854, 6.151, 16.133], [4.637, 6.376, 14.52], [0.783, 5.068, 16.495], [1.866, 6.173, 18.109]]}, "structure_after_r2SCAN": {"cell_angstrom": [10.5, 10.5, 30.0], "elements": "O O Si O Si Si Si O O O O Si O O O O O O O Si O Si O Si O Si Si O O Si O Si O O O O O Si O O Si O Si Si O O Si O O O O Si Si O O O Si O Si O O O O O O O O Si O Si Si O O O O O Hf O O Hf Hf Hf O O Hf O O O O O Hf O O Hf Hf Hf Hf O O O O O Hf O Hf O O O Hf O O O O O O O Hf Hf Hf Hf Hf O Hf Hf O O O O O O Hf O O Hf O O O Hf O O Hf O O O O O O Po O O O O Po O O Zr O Po O Po Zr O Zr O O O Zr O", "tags": "101011100100100101101010100100100100001110111010000001001110011101100010112121111111211222211212121111211221211222221111112121111111211112211111111111111111111111111111", "positions_angstrom": [[3.436, 1.294, 10.189], [4.858, 1.587, 7.778], [5.069, 6.948, 9.653], [4.294, 5.002, 6.856], [0.619, 4.054, 11.565], [1.084, 9.409, 12.933], [1.279, 8.533, 15.911], [9.667, 4.363, 6.261], [8.791, 8.791, 8.404], [1.725, 5.185, 11.316], [9.619, 6.216, 7.924], [8.195, 3.984, 6.881], [4.488, 6.227, 10.964], [8.882, 0.385, 5.309], [7.023, 5.058, 6.525], [10.262, 3.631, 10.238], [2.601, 3.229, 6.045], [1.199, 2.78, 12.394], [7.726, 2.684, 10.647], [2.325, 1.642, 6.146], [1.211, 7.833, 12.392], [7.65, 1.052, 6.155], [4.284, 1.23, 12.776], [9.894, 7.629, 8.66], [6.77, 9.094, 12.482], [5.708, 5.776, 7.113], [1.197, 8.036, 6.385], [7.473, 4.912, 13.349], [0.794, 8.129, 7.982], [0.125, 5.529, 6.83], [6.087, 8.159, 10.066], [8.999, 10.402, 8.41], [2.305, 1.253, 7.749], [4.316, 9.996, 14.843], [0.942, 1.291, 5.403], [7.701, 0.554, 7.707], [5.988, 5.991, 8.701], [3.509, 1.893, 8.655], [3.908, 4.156, 12.994], [9.892, 4.606, 12.538], [4.903, 0.862, 14.268], [0.524, 9.231, 5.532], [5.991, 9.384, 11.104], [3.525, 0.427, 11.565], [8.996, 7.003, 12.52], [8.339, 3.732, 8.478], [10.156, 7.834, 11.796], [3.242, 3.494, 8.665], [4.696, 9.592, 7.221], [5.389, 7.23, 6.451], [7.774, 2.646, 6.102], [4.857, 0.524, 6.52], [4.173, 8.086, 7.129], [8.172, 5.232, 10.715], [3.883, 7.493, 8.623], [3.593, 0.827, 5.536], [8.652, 3.838, 10.014], [8.581, 8.561, 14.814], [8.523, 5.467, 12.276], [1.544, 5.079, 7.49], [6.196, 0.616, 5.622], [6.631, 0.277, 10.543], [2.1, 1.167, 15.56], [10.133, 7.518, 10.248], [0.556, 6.672, 5.764], [9.152, 0.509, 9.89], [9.999, 9.411, 12.338], [10.387, 0.167, 5.889], [2.803, 8.039, 6.268], [2.924, 4.26, 7.26], [7.994, 1.116, 10.869], [10.269, 0.291, 7.5], [5.148, 2.812, 21.008], [8.548, 1.083, 21.763], [6.168, 4.563, 22.698], [7.513, 2.972, 15.843], [1.893, 6.31, 23.675], [5.013, 6.37, 21.471], [3.708, 2.953, 18.566], [1.531, 6.637, 19.916], [6.472, 6.148, 18.141], [9.209, 1.057, 19.812], [5.26, 4.524, 17.001], [8.573, 7.982, 21.725], [9.578, 1.061, 23.452], [9.1, 0.797, 15.175], [1.553, 1.616, 17.96], [6.166, 1.063, 22.705], [8.364, 2.811, 23.799], [3.222, 8.061, 23.636], [7.056, 6.316, 22.08], [2.976, 8.165, 19.902], [3.561, 10.106, 17.655], [1.893, 9.807, 23.678], [4.099, 8.146, 21.797], [7.056, 2.812, 22.08], [1.882, 2.533, 19.8], [8.362, 6.305, 23.795], [8.284, 7.371, 17.817], [10.156, 4.626, 17.817], [8.092, 9.787, 20.025], [2.551, 6.359, 21.766], [9.58, 4.562, 23.44], [8.989, 1.009, 17.774], [7.32, 0.907, 16.528], [3.218, 1.059, 23.626], [0.141, 2.803, 22.736], [1.688, 5.086, 14.242], [7.056, 9.813, 22.083], [8.531, 4.525, 21.644], [10.068, 6.136, 20.02], [8.361, 9.807, 23.806], [0.14, 6.309, 22.739], [0.14, 9.807, 22.748], [6.165, 8.063, 22.707], [0.853, 4.556, 24.512], [4.101, 4.629, 21.703], [4.113, 0.973, 21.794], [5.877, 3.14, 18.941], [9.103, 4.432, 19.512], [0.321, 1.026, 16.406], [10.323, 2.909, 19.888], [9.578, 8.061, 23.448], [8.958, 7.938, 19.694], [3.22, 4.563, 23.624], [3.145, 0.897, 19.968], [0.598, 0.54, 20.075], [0.435, 8.422, 19.547], [7.349, 6.546, 20.019], [2.074, 10.42, 12.184], [8.707, 7.005, 15.878], [5.195, 9.808, 21.167], [0.853, 1.061, 24.522], [1.998, 9.83, 19.183], [2.462, 4.645, 19.909], [7.441, 4.379, 18.341], [8.504, 1.052, 12.381], [1.892, 2.808, 23.673], [0.852, 8.056, 24.52], [7.577, 2.565, 20.028], [3.537, 5.046, 18.024], [2.577, 4.034, 16.514], [2.735, 9.82, 21.893], [2.671, 2.758, 21.766], [5.114, 4.989, 19.422], [6.43, 9.631, 16.649], [0.964, 9.434, 14.532], [2.382, 3.165, 14.094], [4.491, 2.163, 15.189], [0.281, 7.236, 15.997], [5.776, 1.645, 17.611], [4.382, 9.587, 11.31], [8.953, 3.26, 14.5], [6.538, 0.773, 14.415], [9.416, 5.184, 15.23], [4.565, 8.768, 16.492], [0.894, 9.594, 17.108], [5.734, 4.791, 14.94], [2.761, 8.006, 15.866], [3.21, 6.048, 12.621], [8.073, 10.061, 13.645], [4.732, 7.051, 17.687], [3.516, 1.578, 17.01], [0.223, 2.986, 15.585], [6.867, 6.189, 15.978], [4.65, 6.384, 14.39], [0.812, 5.127, 16.347], [1.886, 6.232, 17.959]]}, "run_times": ["melt and quench of 2 cells with the learned potential PET-MAD, 64 runs (168 atoms): 2,238 to 5,325 s each on 4 vCPUs (AMD EPYC, Intel Xeon).", "r²SCAN relaxation, 127 runs (168 atoms): 553 to 5,381 s each on 16 vCPUs (AMD EPYC, Intel Xeon).", "HSE06 single point, 4 runs (168 atoms): 785 to 1,457 s each on 16 vCPUs (AMD EPYC, Intel Xeon)."]}